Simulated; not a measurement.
{"formula": "CsH4I3", "space_group": "C2/m", "property": "relaxed structure and formation energy", "method": {"name": "r²SCAN+rVV10", "program": "dft", "known_error": "On layered crystals in our tests, it missed measured formation enthalpies by 0.08 eV per atom and volumes by 1.9% on average. Its competing phases and elements may have used any of our builds. Put on one zero, their energies agreed within 0.13 meV per atom in nine of ten, but about one magnetic run in fifty ended in another state."}, "notes": ["The values with spin–orbit coupling rest on a further run, with no atom moved. All the others leave it out.", "The hull is built from a list of measured and predicted phases of these elements, in the same method. Most of those were relaxed by a learned potential and then loosely by DFT, which in a few left the potential's cell as it was.", "The formation energy leaves out zero-point energy, which matters with so much hydrogen.", "A label such as H1 counts that element's sites, in the structure's order.", "The formation energy is relative to bcc Cs, H₂ molecules and solid I₂.", "Our list of phases has no other structure of this formula, so none was compared.", "The gap in r²SCAN+rVV10 is typically 20 to 30% too narrow, by our tests.", "With spin–orbit coupling a gap in r²SCAN+rVV10 is usually too narrow, so it needn't be nearer the real one than the gap without."], "structure": {"cell": {"a": 16.352, "b": 5.167, "c": 6.003, "beta": 104.73}, "sites": [["Cs", "2a", 0, 0, 0], ["H", "4i", 0.1648, 0, 0.474], ["H", "4i", 0.1881, 0, 0.3819], ["I", "2d", 0, 0.5, 0.5], ["I", "4i", 0.3444, 0, 0.121]], "relaxed_in": "r²SCAN+rVV10", "before_relaxation": {"source": "a calculated one from the Alexandria database", "space_group": "C2/m", "cell": {"a": 15.71, "b": 5.381, "c": 6.351, "beta": 103.27}, "sites": [["Cs", "2a", 0, 0, 0], ["H", "4i", 0.159, 0, 0.4676], ["H", "4i", 0.1891, 0, 0.3907], ["I", "2d", 0, 0.5, 0.5], ["I", "4i", 0.3441, 0, 0.1356]]}}, "values": {"formation_energy_eV_per_atom": -0.448, "energy_above_hull_meV_per_atom": 31, "cohesive_energy_eV_per_atom": 2.26, "band_gap_eV": 1.81, "gap_is_direct": false, "least_direct_gap_eV": 2.14, "density_g_per_cm3": 3.5, "volume_Å3_per_atom": 30.66, "magnetic_order": "none", "formation_energy_with_spin_orbit_eV_per_atom": -0.443, "band_gap_with_spin_orbit_eV": 1.7, "least_direct_gap_with_spin_orbit_eV": 1.92, "dimensions_of_bonding": 2, "is_polar": false, "nearest_neighbours_Å": {"H–H": 0.75, "I–I": 2.95, "Cs–H": 3.34}, "neighbours": {"Cs": "4 H (2 at 3.34 and 2 at 3.38 Å) and 8 I (4 at 3.82 and 4 at 3.96 Å)", "H1": "1 H at 0.75 Å and 1 Cs at 3.38 Å", "H2": "1 H at 0.75 Å and 1 Cs at 3.34 Å", "I1": "2 I at 2.95 Å (180° apart) and 4 Cs at 3.96 Å", "I2": "1 I at 2.95 Å and 2 Cs at 3.82 Å"}, "lowest_mixture_of_other_formulas": [{"formula": "H2", "space_group": "I4/mmm", "share_of_atoms": 0.5, "formation_energy_eV_per_atom": -0.004, "structure_is_from": "the Materials Project"}, {"formula": "CsI3", "space_group": "Pnma", "share_of_atoms": 0.5, "formation_energy_eV_per_atom": -0.954, "structure_is_from": "the Materials Project"}], "energy_above_that_mixture_meV_per_atom": 31}, "notes_on_the_results": {"notes": ["DFT reaches this structure both by itself and after a learned potential has taken the relaxation's first steps. No distortion of lower symmetry was looked for, except any that an order of spins or orbitals brings, so the crystal may be unstable against one.", "The strongest bonds, judged by their lengths, form layers, and the shortest contact between those is H–I at 3.32 Å.", "No moments survive from a start with parallel spins.", "The band gap is indirect, from Γ to the zone-boundary point k = (0, 0, 0.5). The least direct gap lies at a point near k = (0.08, 0.04, −0.49). Here k is in the reciprocal axes of the conventional cell."]}, "run_times": {"relaxation_and_ground_state": ["The learned potential PET-MAD, first guess at the structure, which DFT may not use (8 atoms): 14 s on 4 vCPUs (AMD EPYC).", "r²SCAN+rVV10 single point, 3 runs (8 atoms, 36 k-points): from 8 s (spin-polarised) to 10 s on 4 vCPUs, summing to 26 s.", "r²SCAN+rVV10 relaxation, 3 runs (8 atoms): from 12 s (36 k-points, 5 steps) to 22 s (36 k-points, 10 steps) on 4 vCPUs, summing to 48 s.", "r²SCAN+rVV10 relaxation (8 atoms, 200 k-points, 2 steps): 10 s on 16 vCPUs (AMD EPYC).", "r²SCAN+rVV10 single point with band energies, 2 runs (8 atoms, 36 k-points): 5 s (bands at 74 k-points) and 7 s (bands at 104 k-points) on 16 vCPUs (AMD EPYC).", "r²SCAN+rVV10 single point with band energies, 3 runs (8 atoms, 36 k-points): from 7 s to 13 s (both of those: bands at 15 k-points) on 4 vCPUs (Intel Xeon), summing to 33 s.", "r²SCAN+rVV10+SOC single point with band energies, 2 runs (8 atoms, 36 k-points): 6 s (bands at 13 k-points) and 20 s (with a search for the band edges over many further k-points) on 16 vCPUs.", "Together these used 21 vCPU-minutes."]}}